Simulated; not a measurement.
{"formula": "KCuPO4", "space_group": "P2_1", "property": "Bader charges", "method": {"name": "r²SCAN+U (U = 3 eV on Cu), with Bader's analysis of the density", "program": "our DFT code", "known_error": "In our tests on over 100 crystals, our DFT code's and VASP's mean charges of an element differed by 0.01 e in the median, and by about 0.3 e at most, in perchlorates, where our DFT code's match a calculation with all the electrons."}, "notes": ["Sites are numbered by element in the order of the structure's list, and are given only where an element's atoms differ by 0.05 e or more.", "A Bader charge is not an oxidation state: in a salt it's usually smaller, and in an alloy it also counts how the atoms share the space.", "Our own script averages the atoms' charges, and gives any maximum of the density on a bond between two like atoms of a non-metal or metalloid to those atoms.", "The remaining notes are on the crystal's structure and ground state.", "A real form can lie above another if it is made at high pressure or temperature. DFT can also misrank two forms, as r²SCAN puts rutile above anatase, and hcp Co above bcc.", "In our tests on ten oxides and oxychlorides of divalent Cu, the gap in r²SCAN with a U missed measured ones by 0.4 eV on average, and was from 1.0 too narrow to 0.4 too wide.", "r²SCAN+U can choose the wrong magnetic order, or give one to a crystal that really has none."], "caution": "The crystal's structure or ground state is in some doubt; see the notes after the results.", "values": {"mean_charges_e": {"K": 0.88, "Cu": 1.28, "P": 3.86, "O": -1.5}, "charges_of_unlike_sites_e": {"O1": -1.56, "O2": -1.5, "O3": -1.51, "O4": -1.51, "O5": -1.52, "O6": -1.5, "O7": -1.5, "O8": -1.44}, "mean_basin_volumes_Å3": {"K": 19.9, "Cu": 11.6, "P": 2.8, "O": 16.0}}, "structure": {"cell": {"a": 4.949, "b": 9.676, "c": 8.266, "beta": 92.84}, "sites": [["K", "2a", 0.2205, 0, 0.2669], ["K", "2a", 0.2367, 0.149, 0.7583], ["Cu", "2a", 0.2338, 0.7803, 0.9178], ["Cu", "2a", 0.3467, 0.379, 0.4072], ["P", "2a", 0.2639, 0.6908, 0.5619], ["P", "2a", 0.2487, 0.462, 0.0443], ["O", "2a", 0.0355, 0.2232, 0.4401], ["O", "2a", 0.0885, 0.3373, 0.9725], ["O", "2a", 0.147, 0.591, 0.9532], ["O", "2a", 0.1945, 0.4808, 0.2255], ["O", "2a", 0.3106, 0.5343, 0.5569], ["O", "2a", 0.4129, 0.773, 0.4323], ["O", "2a", 0.4451, 0.9426, 0.9781], ["O", "2a", 0.4218, 0.7476, 0.7212]], "relaxed_in": "r²SCAN+U (U = 3 eV on Cu)", "starting_structure": "a calculated one from the Open Quantum Materials Database"}, "ground_state": {"method": "r²SCAN+U", "program": "our DFT code", "energy_above_hull_meV_per_atom": 9, "magnetic_order": "antiferromagnetic"}, "notes_on_the_results": {"notes": ["The remaining notes are on the crystal's structure and ground state.", "The crystal lies 9 meV per atom above another structure of this formula, a measured one (COD 8104472) in space group Pbca."]}, "run_times": {"this_property": ["Our DFT code, r²SCAN+U single point with Bader charges (56 atoms, 60 k-points, spin-polarised): 4.8 min on 16 vCPUs (AMD EPYC)."]}}